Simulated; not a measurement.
{"formula": "YNiCu4", "space_group": "P-6m2", "property": "surface energy and work function", "of": {"face": "(1 0 -1 0)", "terminations": ["YCu, with Ni at 1.42 Å beneath it as cut", "Cu, with 2 Cu at 0.72 Å beneath it as cut"]}, "method": {"name": "r²SCAN on a slab", "program": "dft", "known_error": "In our r²SCAN tests, work functions were 0.2 eV too low on average and up to 0.7 (37 faces of 16 crystals), and five elements' mean surface energies within 21% of measurement; compounds' are untested."}, "notes": ["The slab has no spin, so any moment that Ni would take up at the face is left out.", "The surface stress is rough: in our test on one face of a metal, it went from 0.8 to 1.9 N/m with the mesh and the thickness.", "The cut breaks 30.2 Y–Cu (2.86 to 3.19 Å), 20.1 Cu–Cu (2.47 to 2.49 Å), 5.0 Ni–Cu (2.86 Å) and 5.0 Y–Ni (2.86 Å) bonds per nm², for the two new faces together.", "The slab's two sides differ, so its energy and stress are their means, and any pair of numbers is in the order of the terminations.", "The slab is bare and stoichiometric. A learned potential (PET-OMat) chose its cut and starting positions, from which r²SCAN relaxed it, with its middle held. A reconstruction may have been missed, and no other thickness was tried."], "structure": {"cell": {"a": 4.948, "c": 4.016}, "sites": [["Y", "1a", 0, 0, 0], ["Ni", "1c", "1/3", "2/3", 0], ["Cu", "1e", "2/3", "1/3", 0], ["Cu", "3k", 0.4991, 0.5009, 0.5]], "relaxed_in": "r²SCAN", "starting_structure": "a guess, made by putting other elements into another crystal's structure, and relaxing or resizing it with learned potentials", "slab": {"atoms": 24, "thickness_A": 17.1, "surface_cell": {"a": 4.02, "b": 4.95, "gamma": 90.0}}}, "values": {"mean_surface_energy_J_per_m2": 1.54, "work_function_eV": [3.3, 4.43], "mean_tensile_surface_stress_averaged_over_directions_N_per_m": 1.6, "outer_atoms_move_out_from_slab_middle_A": [{"Y": -0.09, "Cu": -0.01}, {"Cu": -0.14}]}, "ground_state": {"method": "r²SCAN", "program": "dft", "energy_above_hull_meV_per_atom": 0, "magnetic_order": "none"}, "run_times": {"this_property": ["The learned potential PET-OMat, first guess at the structure, which DFT may not use (6 atoms): 8 s on 4 vCPUs (AMD EPYC).", "The learned potential PET-OMat, screening and relaxations of candidate slabs, 3 runs (at most 112 atoms): from 44 s (1 face) to 3.7 min (12 faces) on 16 vCPUs, summing to 5.3 min.", "r²SCAN relaxation in a fixed cell, 4 runs (cell with vacuum): from 19 s (24 atoms, 64 k-points, 4 steps) to 2.5 min (60 atoms, 24 k-points, 4 steps) on 16 vCPUs (AMD EPYC), summing to 4.2 min.", "r²SCAN single point, 5 runs: from 22 s (24 atoms, 121 k-points, cell with vacuum) to 3.7 min (60 atoms, 54 k-points, cell with vacuum) on 16 vCPUs (AMD EPYC), summing to 7.1 min.", "r²SCAN single point, 3 runs (6 atoms): from 19 s (2,057 k-points) to 1.9 min (2,783 k-points) on 4 vCPUs (AMD EPYC), summing to 3.8 min.", "Together these used 4.7 vCPU-hours.", "These runs were for 4 cuts of its faces together."]}}